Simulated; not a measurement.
{"formula": "K5V3O10", "space_group": "P4_12_12", "property": "relaxed structure and formation energy", "method": {"name": "r²SCAN", "program": "dft", "known_error": "On oxides and halides in our tests, it missed measured formation enthalpies by 0.07 eV per atom and volumes by 1% on average. Its competing phases and elements may have used any of our builds. Put on one zero, their energies agreed within 0.13 meV per atom in nine of ten, but about one magnetic run in fifty ended in another state."}, "notes": ["A learned potential took the relaxation's first steps, and DFT finished it. No distortion of lower symmetry was looked for, except any that an order of spins or orbitals brings, so the crystal may be unstable against one.", "The hull is built from a list of measured and predicted phases of these elements, in the same method. Most of those were relaxed by a learned potential and then loosely by DFT, which in a few left the potential's cell as it was.", "In our tests the cohesive energies of 22 transition metals missed by 0.4 eV per atom on average, and a compound carries its elements' errors in proportion.", "A label such as K1 counts that element's sites, in the structure's order.", "The formation energy is relative to bcc K, bcc V and O₂ molecules.", "Our list of phases has no other structure of this formula, so none was compared.", "In a chromate or an alkali metal's vanadate, the gap in r²SCAN can be too wide, as four were by 15 to 23% in our tests."], "structure": {"cell": {"a": 8.143, "c": 18.735}, "sites": [["K", "4a", 0.2352, 0.2352, 0], ["K", "8b", 0.0023, 0.9722, 0.1111], ["K", "8b", 0.013, 0.4785, 0.3659], ["V", "4a", 0.6908, 0.6908, 0], ["V", "8b", 0.2286, 0.2366, 0.7671], ["O", "8b", 0.0229, 0.2196, 0.2636], ["O", "8b", 0.0608, 0.3362, 0.7382], ["O", "8b", 0.0955, 0.8166, 0.5131], ["O", "8b", 0.2162, 0.2444, 0.4271], ["O", "8b", 0.2312, 0.2399, 0.8573]], "relaxed_in": "r²SCAN", "before_relaxation": {"source": "a calculated one from the Materials Project", "space_group": "P4_12_12", "cell": {"a": 8.146, "c": 18.734}, "sites": [["K", "4a", 0.235, 0.235, 0], ["K", "8b", 0.0033, 0.9733, 0.1119], ["K", "8b", 0.0131, 0.4787, 0.3659], ["V", "4a", 0.6919, 0.6919, 0], ["V", "8b", 0.2291, 0.2363, 0.7671], ["O", "8b", 0.0224, 0.2202, 0.2639], ["O", "8b", 0.0599, 0.3365, 0.7384], ["O", "8b", 0.094, 0.8169, 0.5132], ["O", "8b", 0.2146, 0.2431, 0.4264], ["O", "8b", 0.2321, 0.2387, 0.8579]]}}, "values": {"formation_energy_eV_per_atom": -2.498, "energy_above_hull_meV_per_atom": 0, "cohesive_energy_eV_per_atom": 5.09, "band_gap_eV": 3.46, "gap_is_direct": true, "least_direct_gap_eV": 3.46, "density_g_per_cm3": 2.72, "volume_Å3_per_atom": 17.25, "magnetic_order": "none", "dimensions_of_bonding": 3, "is_polar": false, "nearest_neighbours_Å": {"V–O": 1.65, "K–O": 2.63}, "neighbours": {"K1": "6 O (2 at 2.67, 2 at 2.72 and 2 at 2.74 Å) [KO₆ octahedron, angles 73 to 115°]", "K2": "9 O (6 at 2.63 to 2.96 and 3 at 3.50 to 3.52 Å) and 1 V at 3.40 Å [1 more O at 3.99 Å]", "K3": "8 O at 2.72 to 3.19 Å [1 more O at 3.54 Å]", "V1 and V2": "4 O at 1.65 to 1.83 Å [VO₄ tetrahedron, angles 106 to 114°]", "O1": "2 V at 1.77 and 1.83 Å (153° apart) and 2 K at 2.85 and 2.96 Å", "O2 and O3": "1 V at 1.67 to 1.68 Å and 4 K (3 at 2.64 to 2.89 and 1 at 3.19 to 3.50 Å)", "O4": "1 V at 1.65 Å and 3 K (1 at 2.63, 1 at 2.77 and 1 at 3.13 Å)", "O5": "1 V at 1.69 Å and 5 K at 2.67 to 3.04 Å"}, "shortest_distances_of_other_pairs_Å": {"V–V": 3.51, "K–K": 3.54}, "lowest_mixture_of_other_formulas": [{"formula": "K4V2O7", "space_group": "C2/m", "share_of_atoms": 0.722, "formation_energy_eV_per_atom": -2.468, "structure_is_from": "the Materials Project"}, {"formula": "KVO3", "space_group": "Pbcm", "share_of_atoms": 0.278, "formation_energy_eV_per_atom": -2.543, "structure_is_from": "the Materials Project"}], "energy_above_that_mixture_meV_per_atom": -9}, "notes_on_the_results": {"notes": ["Through its 4 O, V1 shares corners with 2 V (V–O–V 153°). Through its 4 O, V2 shares a corner with 1 V (V–O–V 153°). That count leaves out K.", "The relaxed crystal is itself among the listed phases, one from the Materials Project, and the Materials Project or the COD lists a sample in its space group.", "No moments survive from a start with parallel spins.", "The band gap is direct, at Γ."]}, "run_times": {"relaxation_and_ground_state": ["The learned potential PET-OMat, first guess at the structure, which DFT may not use (72 atoms): 18 s on 4 vCPUs (AMD EPYC).", "r²SCAN single point, 2 runs (72 atoms): 30 s (32 k-points) and 59 s (8 k-points, spin-polarised) on 16 vCPUs (Intel Xeon).", "r²SCAN relaxation (72 atoms, 8 k-points, 7 steps): 32 s on 16 vCPUs (Intel Xeon).", "r²SCAN single point with band energies, 2 runs (72 atoms, 8 k-points): 19 s (bands at 5 k-points) and 56 s (bands at 46 k-points) on 16 vCPUs.", "Together these used 53 vCPU-minutes."]}}